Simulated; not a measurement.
{"formula": "La2Rh3IrSn4", "space_group": "P-4m2", "property": "optical response and colour of a metal", "method": {"name": "r²SCAN", "program": "dft", "known_error": "In our tests on 21 metals, its reflectance near 633 nm missed the measured one by 4 percentage points in the median, but by 19 to 28 in copper, TiN and AuAl₂, and in an earlier test by 38 in VN."}, "notes": ["The spectrum is that of independent particles, without local fields or spin–orbit coupling. The free electrons' damping isn't calculated, but taken as 0.1 eV. The transitions between bands are smeared by 0.1 eV, and their lifetimes, which would smooth peaks and dips, are left out.", "A reflectance is a flat surface's at normal incidence, and the colour is that of its mirror reflection in daylight. They and ε are means over polarisations. The film is free-standing and has that mean ε, and the sunlight is AM1.5G. The sphere is far smaller than the wavelength, and a value for a range is a mean over photon energy.", "r²SCAN misplaces the f levels of La, so the transitions from or to them are unreliable.", "The lowest plasmon is taken as the first energy at which ε₁ rises through zero with an ε₂ under 2, or under 5 if that zero is sharp. The strongest peak of energy loss can lie far higher. Over 8 eV ε₁ often grazes zero, so the plasmon can be many eV wide, and another zero could have counted. Its energy hasn't been tested against measurement."], "structure": {"cell": {"a": 4.505, "c": 10.752}, "sites": [["La", "2g", 0, 0.5, 0.2475], ["Rh", "1a", 0, 0, 0], ["Rh", "2g", 0, 0.5, 0.6306], ["Ir", "1b", 0.5, 0.5, 0], ["Sn", "1c", 0.5, 0.5, 0.5], ["Sn", "1d", 0, 0, 0.5], ["Sn", "2g", 0, 0.5, 0.8711]], "relaxed_in": "r²SCAN", "starting_structure": "a calculated one from the Alexandria database"}, "values": {"unscreened_plasma_energy_of_free_electrons_eV": 3.89, "least_unscreened_plasma_energy_over_polarisations_eV": 2.53, "polarisation_of_plasmon_and_onset": "across c", "lowest_plasmon_eV": 13.8, "interband_onset_eV": null, "reflectance_percent": {"450 nm": 44, "550 nm": 48, "633 nm": 47, "650 nm": 47}, "permittivity_at_633_nm": {"ε1": 0.94, "ε2": 15}, "interband_ε2": {"0.5 eV": 61, "0.75 eV": 50, "1 eV": 33, "1.25 eV": 23, "1.5 eV": 16, "2 eV": 15, "3 eV": 8.8, "5 eV": 7.6}, "colour_CIELAB": {"L*": 75, "a*": -1, "b*": 4, "C*": 4}, "sunlight_absorbed_by_an_opaque_piece_percent": 44, "daylight_through_a_10_nm_film_percent": 31, "width_of_hyperbolic_range_eV": 0.0, "absorption_of_a_small_sphere_in_water_um2_per_um3": {"400 to 700 nm": 21, "700 to 1350 nm": 7.1}, "mean_interband_ε2_from_800_to_2500_nm": 35}, "ground_state": {"method": "r²SCAN", "program": "dft", "energy_above_hull_meV_per_atom": 11, "magnetic_order": "none"}, "notes_on_the_results": {"notes": ["The free electrons' plasma energy is 3.89 eV (4.4 across c and 2.5 along c). The plasmon is given for light polarised across c, where the crystal conducts best. That polarisation's ε₁ first rises through zero at 1.73 eV, but with an ε₂ of 17 that is too damped to count as a plasmon. The lowest zero that is sharp, or has little loss, is the plasmon at 13.80 eV.", "For light polarised across c, the ε₂ of the transitions between bands is already over 1 at 0.3 eV, the lowest energy that is looked at, so no onset is given. A clear window, in which it stays under 1 just above the plasmon, is looked for only where the plasmon lies under 5 eV.", "At 633 nm, by axis, ε is 0.75 + 18i across c and 1.3 + 9.1i along c. Depending on the polarisation, it reflects 51% across c and 38% along c, a contrast of 13 points.", "The absorption of a small sphere of it in water has no strong, clear peak between 0.5 and 5 eV, but rises to 51 μm² per μm³ by 5 eV. The sphere's plasmon needs ε₁ near −3.5 and a small ε₂.", "From 4.63 eV to 5.74 eV, ε₁ is negative for one polarisation and positive for another, and that is the widest of several such stretches. But to count as hyperbolic it has to be larger in size than ε₂ in both, and no such range is 0.05 eV wide. Within that stretch it comes nearest at 5.38 eV, where ε is 1.9 + 8.2i across c and −1.9 + 7.8i along c."]}, "run_times": {"this_property": ["r²SCAN single point with independent-particle optics (10 atoms, 294 k-points, 147-point k-mesh for the optics, 182 bands, k·p interpolation between the k-points): 93 s on 4 vCPUs (AMD EPYC)."]}}